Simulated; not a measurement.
{"formula": "Ca2V2O7", "space_group": "C2/m", "property": "point defect", "of": {"defect": "O vacancy", "site": ["O", "2c", 0, 0, 0.5]}, "method": {"name": "DD-RSH-CAM supercell at one k-point, with the atoms held where r²SCAN left them after a search in PBEsol, and corrected for its size", "program": "Our DFT code for the hybrid's energies, with VASP 6.6.1 for the search and the defect's orbitals, our DFT code for the band gap and the permittivities, and pydefect 0.10.1 for the correction", "known_error": "Seven anion vacancies' levels were 0.2 eV from measured ones on average. Those checks against measurement, and any on this hybrid's levels in the notes, took its energies from VASP, and weren't repeated with our DFT code's, which are used here."}, "notes": ["Charges from +2 to 0 were calculated, in a supercell of 66 atoms whose images lie 9.9 Å apart. There, at one mean-value k-point, away from Γ, VASP relaxed nine defect structures with PBEsol, and then, with r²SCAN, the best at each charge that the defect held. A relaxation stops, often at its first step in the second functional, once it is predicted to gain under 4 meV more in the first or 8 meV in the second, and that gain is counted. One that runs out of steps may have up to 50 meV left. The size correction (after Kumagai and Oba) uses a static permittivity of 8.1 to 10.2 by axis. Of three sites it is on the one that is lowest at a charge of +2, by 1.35 and 1.49 eV in PBEsol. Its other charges were started only there, and on another site its levels may differ.", "The remaining notes are on the crystal's structure and ground state.", "In our tests on thirteen oxides of pentavalent V, the gap in r²SCAN was from 13% narrower than the measured one to 30% wider, and more often wider."], "caution": "Some of these results are doubtful; see the notes after them.", "values": {"host_band_gap_eV": 6.73, "stable_charges": [2, 1, 0], "further_charges_may_be_stable": true, "transition_levels": [{"charges": "+2/+1", "above_valence_band_eV": 4.21, "below_conduction_band_eV": 2.52}, {"charges": "+1/0", "above_valence_band_eV": 6.51, "below_conduction_band_eV": 0.22}]}, "structure": {"cell": {"a": 7.221, "b": 9.262, "c": 4.951, "beta": 102.31}, "sites": [["Ca", "4g", 0, 0.3054, 0], ["V", "4i", 0.225, 0, 0.4105], ["O", "2c", 0, 0, 0.5], ["O", "4i", 0.3864, 0, 0.7123], ["O", "8j", 0.2408, 0.1503, 0.2227]], "relaxed_in": "r²SCAN", "starting_structure": "a calculated one from the Alexandria database"}, "ground_state": {"method": "r²SCAN", "program": "our DFT code", "energy_above_hull_meV_per_atom": 0, "magnetic_order": "none"}, "notes_on_the_results": {"notes": ["VASP then ran DD-RSH-CAM on three of the defect's structures and on the perfect cell, with the atoms held. Those are the states that were stable in r²SCAN or might become so, and the hybrid hasn't tested any other charge. The valence-band top is the perfect cell's highest level, moved by r²SCAN's step from its k-point to the true top, and the gap of 6.7 eV is DD-RSH-CAM's by our DFT code. DD-RSH-CAM's share of exact exchange falls from 100% at short range to 29% at long range, which is the inverse of the crystal's electronic permittivity, and is half way between at 0.4 Å. Where a band edge is made of d levels whose shell isn't full, DD-RSH-CAM's gap can be far too wide: by 1 to 3 eV in the monoxides from MnO to NiO (Liu et al., 2020, J. Phys.: Condens. Matter 32, 015502). In our tests it is 0.7 eV too wide in TiO₂, whose shell is empty, and in LiCoO₂, whose cobalt has no moment, it is 6.5 eV where HSE06 gives 4.2. Our DFT code then ran each of VASP's DD-RSH-CAM supercells again, with its own PAW files, starting from VASP's spins, and sought no other spin. The hybrid's energies and forces, the potentials for its size corrections and the perfect cell's levels are all our DFT code's. VASP's runs give only the shapes and heights of the defect's orbitals, which decide whether a state counts, and the atoms' shares of the spin.", "As the Fermi level rises through the gap, the defect's charge goes from +2 to +1, then 0. (+2/+1) lies 4.21 eV above the valence-band top and 2.52 eV below the conduction-band bottom. (+1/0) lies 6.51 eV above the valence-band top and 0.22 eV below the conduction-band bottom. No negative state was found to be stable in the gap.", "Counting from the valence-band top, the study from r²SCAN's energies, in HSE06's gap of 4.8 eV, has (+2/+1) at 3.41 eV; (+1/0) unsettled at 4.31 eV. That puts (+2/+1) 1.37 eV below HSE06's conduction-band bottom. That study's energy at a charge of +1 isn't plain r²SCAN's, whose self-interaction tends to spread a carrier. The trapped electron's energy is taken from its orbital, as calculated in the same structure without that carrier.", "At a charge of +2, its 2 nearest V (at first 1.77 Å away) move about 0.9 Å outwards. At a charge of +1, with one unpaired electron and 94% of the atoms' spin on one V, its 2 nearest V (at first 1.77 Å away) move about 0.85 Å outwards. At a charge of 0, its 2 nearest V (at first 1.77 Å away) move about 0.25 Å inwards.", "At a charge of +1, DD-RSH-CAM leaves a force of 2.0 eV/Å, net of any in the perfect cell, on an atom, so that state might gain up to some tenths of an eV by relaxing. With self-interaction taken out, the study in r²SCAN traps an electron 1.37 eV from the conduction-band bottom, at a charge of +1. Methods can differ by half an eV or more on such a carrier, even on one structure.", "No run was made at a negative charge, since the search stops where PBEsol shows no level of the defect's own for more electrons, so such a state isn't ruled out."]}, "run_times": {"this_property": ["Our DFT code, r²SCAN DFPT permittivity and Born charges with their ground state (11 atoms, 60 k-points, further k-points of its own for the field's response): 10 s on 16 vCPUs (AMD EPYC).", "Our DFT code, RPA@r²SCAN dielectric matrix at one q-point with its ground state (11 atoms, 3 k-points, 675 empty bands, 150 eV screening cutoff): 9 s on 16 vCPUs (AMD EPYC).", "Our DFT code, DD-RSH-CAM single point (11 atoms, 36 k-points): 31 s on 16 vCPUs (AMD EPYC).", "Our DFT code, DD-RSH-CAM's screened stand-in single point with band energies (11 atoms, 36 k-points, bands at 4 k-points): 55 s on 16 vCPUs (AMD EPYC).", "Our DFT code, r²SCAN single point (11 atoms, 60 k-points): 8 s on 4 vCPUs (AMD EPYC).", "Our DFT code, HSE06 single point with band energies (11 atoms, 36 k-points, bands at 4 k-points): 43 s on 16 vCPUs (AMD EPYC).", "Our DFT code, r²SCAN single point with band energies (11 atoms, 135 k-points, bands at 4 k-points): 10 s on 4 vCPUs (AMD EPYC).", "Our DFT code, r²SCAN DFPT Γ-point phonons, permittivity and Born charges with their ground state (11 atoms, 60 k-points, further k-points of its own for the field's response): 19 s on 16 vCPUs (AMD EPYC).", "pydefect, finite-size charge corrections, 14 runs: 2 to 3 s each on 4 vCPUs, summing to 30 s.", "Our DFT code, DD-RSH-CAM single point of a supercell, 4 runs (1 k-point): from 2.3 min (66 atoms) to 8.6 min (65 atoms, spin-polarised) on 4 vCPUs (Intel Xeon), summing to 20 min.", "Its runs, timed or not, include those on the perfect crystal, and the semilocal search for the defect's structures."]}}